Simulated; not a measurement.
{"formula": "Ca2(Se2O5)(SeO3)", "space_group": "P-1", "property": "point defect", "of": {"defect": "Li on Ca's site", "site": ["Ca", "2i", 0.2079, 0.3392, 0.0381]}, "method": {"name": "DD-RSH-CAM supercell at one k-point, with the atoms held where r²SCAN left them after a search in PBEsol, and corrected for its size", "program": "VASP 6.6.1, with our DFT code for the band gap and the permittivities, and pydefect 0.10.1 for the correction", "known_error": "Four deep acceptors' levels were 0.4 to 1.2 eV deeper than measured."}, "notes": ["Charges from +1 to −1 were calculated, in a supercell of 78 atoms whose images lie 10.5 Å apart. There, at one mean-value k-point, away from Γ, VASP relaxed eleven defect structures with PBEsol, and then, with r²SCAN, the best at each charge that the defect held. A relaxation stops, often at its first step in the second functional, once it is predicted to gain under 4 meV more in the first or 8 meV in the second, and that gain is counted. One that runs out of steps may have up to 50 meV left. The size correction (after Kumagai and Oba) uses a static permittivity of 6.0 to 11.7 by axis. Of two sites it is on the one that is lowest at a charge of −1, by 0.01 eV in PBEsol. Its other charges were started only there, and on another site its levels may differ.", "VASP then ran DD-RSH-CAM on four of the defect's structures and on the perfect cell, with the atoms held. Those are the states that were stable in r²SCAN or might become so, and the hybrid hasn't tested any other charge. The valence-band top is the perfect cell's highest level, moved by r²SCAN's step from its k-point to the true top, and the gap of 6.7 eV is DD-RSH-CAM's by our DFT code. DD-RSH-CAM's share of exact exchange falls from 100% at short range to 31% at long range, which is the inverse of the crystal's electronic permittivity, and is half way between at 0.4 Å.", "This Li has no valence electron left to give once the defect's charge is −1, so at +1 the further holes are on the host's atoms. Only the nearest neighbours are listed, so longer bonds may be left out.", "In our tests on nine oxides of Zn, Cd or main-group metals, DD-RSH-CAM's gap was always wider than the measured one, by 0.7 eV on average. So this gap may be too wide, and levels may lie nearer one edge or both than is given.", "The remaining notes are on the crystal's structure and ground state.", "The gap in r²SCAN is typically 20 to 30% too narrow, by our tests."], "caution": "Some of these results are doubtful; see the notes after them.", "structure": {"cell": {"a": 5.521, "b": 8.255, "c": 8.725, "alpha": 92.8, "beta": 95.91, "gamma": 97.33}, "sites": [["Ca", "2i", 0.2079, 0.3392, 0.0381], ["Ca", "2i", 0.258, 0.5442, 0.6525], ["Se", "2i", 0.225, 0.1774, 0.4207], ["Se", "2i", 0.2734, 0.9435, 0.8177], ["Se", "2i", 0.3242, 0.6899, 0.2396], ["O", "2i", 0.0054, 0.0222, 0.3112], ["O", "2i", 0.0484, 0.3147, 0.4782], ["O", "2i", 0.0484, 0.5733, 0.1788], ["O", "2i", 0.1819, 0.7547, 0.8702], ["O", "2i", 0.2486, 0.0731, 0.9628], ["O", "2i", 0.3674, 0.2668, 0.2798], ["O", "2i", 0.4114, 0.6267, 0.4159], ["O", "2i", 0.4903, 0.4178, 0.86]], "relaxed_in": "r²SCAN", "starting_structure": "a calculated one from the Materials Project"}, "values": {"host_band_gap_eV": 6.7, "stable_charges": [1, -1], "transition_levels": [{"charges": "+1/-1", "above_valence_band_eV": 1.95, "below_conduction_band_eV": 4.75}]}, "ground_state": {"method": "r²SCAN", "program": "our DFT code", "energy_above_hull_meV_per_atom": 0, "magnetic_order": "none"}, "notes_on_the_results": {"notes": ["As the Fermi level rises through the gap, the defect's charge goes from +1 to −1. (+1/−1) lies 1.95 eV above the valence-band top and 4.75 eV below the conduction-band bottom. It takes more than one electron at once (negative U), and there the charge 0 lies 0.10 eV higher.", "Counting from the valence-band top, the study from r²SCAN's energies, in HSE06's gap of 4.9 eV, has (+1/0) unsettled at 0.39 eV; (0/−1) at 1.44 eV. That puts (0/−1) 3.48 eV below HSE06's conduction-band bottom. That study's energy at a charge of 0 isn't plain r²SCAN's, whose self-interaction tends to spread a carrier. The trapped hole's energy is taken from its orbital, as calculated in the same structure without that carrier.", "At a charge of −1, it has 4 O at 2.06 to 2.23 Å, where Ca had 7 O at 2.31 to 2.54 Å (of which 3 O are now 3.02 to 3.10 Å away), and lies 0.6 Å off the site. At a charge of +1, it has 5 O at 2.08 to 2.58 Å, where Ca had 7 O at 2.31 to 2.54 Å (of which 2 O are now 2.66 to 2.88 Å away), and lies 0.4 Å off the site, and 2 O atoms have moved 0.8 Å off their sites, and two O have formed a bond of 1.47 Å.", "At a charge of +1, DD-RSH-CAM leaves a force of 1.5 eV/Å, net of any in the perfect cell, on an atom, so that state might gain up to some tenths of an eV by relaxing. With self-interaction taken out, the study in r²SCAN traps a hole 1.44 eV from the valence-band top, at a charge of 0. Methods can differ by half an eV or more on such a carrier, even on one structure."]}, "run_times": {"this_property": ["Our DFT code, r²SCAN DFPT permittivity and Born charges with their ground state (26 atoms, 24 k-points, further k-points of its own for the field's response): 26 s on 16 vCPUs (AMD EPYC).", "Our DFT code, RPA@r²SCAN dielectric matrix at one q-point with its ground state (26 atoms, 2 k-points, 1,633 empty bands, 150 eV screening cutoff): 67 s on 16 vCPUs (AMD EPYC).", "Our DFT code, DD-RSH-CAM single point (26 atoms, 18 k-points): 3.1 min on 16 vCPUs (AMD EPYC).", "Our DFT code, DD-RSH-CAM's screened stand-in single point with band energies (26 atoms, 18 k-points, bands at 2 k-points): 3.6 min on 16 vCPUs (AMD EPYC).", "Our DFT code, r²SCAN single point (26 atoms, 24 k-points): 18 s on 4 vCPUs (AMD EPYC).", "Our DFT code, HSE06 single point with band energies (26 atoms, 18 k-points, bands at 2 k-points): 3.3 min on 16 vCPUs (AMD EPYC).", "Our DFT code, r²SCAN single point with band energies (26 atoms, 64 k-points, bands at 4 k-points): 13 s on 16 vCPUs (AMD EPYC).", "Our DFT code, r²SCAN DFPT Γ-point phonons, permittivity and Born charges with their ground state (26 atoms, 24 k-points, further k-points of its own for the field's response): 90 s on 16 vCPUs (AMD EPYC).", "pydefect, finite-size charge corrections, 25 runs: 2 to 4 s each on 4 vCPUs (AMD EPYC), summing to 66 s.", "Its runs, timed or not, include those on the perfect crystal, and the semilocal search for the defect's structures."]}}